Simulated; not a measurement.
{"series": "Guests making the same hops into vacancies of amorphous Zr₄₁Si₁₁N₄₈: hop 4, between sites of Zr", "what_changes": "the guest", "about": "These values are gathered from the members' own records, and the series may have further members that aren't given here. A pair of members is compared in the methods that have both. The methods disagree on it if two put it in opposite orders, each by more than any stated margin, and it's otherwise too close to tell if one is within that margin. Signs are counted likewise. A percentage is null where the mean size is within the margin. Agreement between methods doesn't show that they're right.", "quantities": [{"quantity": "the energy of putting the guest on that site, against both elements, in eV", "methods_and_checks": ["Plane-wave PAW DFT, on paths that a learned potential proposed, in cells of 100 to 120 atoms that learned potentials quenched. The other methods are single points on them, and PBEsol's and RPBE's are scaled to their own volumes. This sort of host hasn't been checked. In metallic glasses, changes between guests in the main method's mean activation over the host's own atom missed those in measured activation energies of diffusion by 105% of their size. Sites differ, and one guest's barriers in one host scatter by a median 60% of their mean."], "members": [{"member": "Be", "r²SCAN": 2.62, "PBEsol": 2.69, "RPBE": 2.29}, {"member": "B", "note": "With no vacancy beside it, the guest slid 1.1 Å off the site.", "r²SCAN": 2.81, "PBEsol": 2.74, "RPBE": 2.24}, {"member": "Na", "r²SCAN": 3.1, "PBEsol": 3.29, "RPBE": 2.8}, {"member": "Mg", "r²SCAN": 1.75, "PBEsol": 1.9}, {"member": "Al", "r²SCAN": 1.7, "PBEsol": 1.72, "RPBE": 1.62}, {"member": "Si", "r²SCAN": 2.73, "PBEsol": 2.5, "RPBE": 2.58}, {"member": "P", "r²SCAN": 3.75, "PBEsol": 3.52, "RPBE": 3.41}, {"member": "K", "r²SCAN": 4.15, "PBEsol": 4.19, "RPBE": 3.95}, {"member": "Ti", "r²SCAN": 0.67, "PBEsol": 0.63, "RPBE": 0.61}, {"member": "V", "r²SCAN": 2.42, "PBEsol": 2.74, "RPBE": 2.46}, {"member": "Cr"}, {"member": "Mn"}, {"member": "Fe"}, {"member": "Co"}, {"member": "Ni"}, {"member": "Cu", "r²SCAN": 4.54, "PBEsol": 4.51, "RPBE": 4.01}, {"member": "Zn", "r²SCAN": 3.68, "PBEsol": 3.76, "RPBE": 3.4}, {"member": "Ga", "r²SCAN": 3.61, "PBEsol": 3.47, "RPBE": 3.38}, {"member": "Ge", "r²SCAN": 4.81, "PBEsol": 4.36, "RPBE": 4.45}, {"member": "Y", "r²SCAN": -0.14, "PBEsol": -0.12, "RPBE": -0.15}, {"member": "Nb", "r²SCAN": 1.92, "PBEsol": 1.76, "RPBE": 1.72}, {"member": "Mo", "r²SCAN": 4.35, "PBEsol": 3.97, "RPBE": 3.92}, {"member": "Ru", "r²SCAN": 5.53, "PBEsol": 5.45, "RPBE": 5.18}, {"member": "Rh", "r²SCAN": 4.79, "PBEsol": 4.81, "RPBE": 4.41}, {"member": "Pd", "r²SCAN": 5.11, "PBEsol": 4.99, "RPBE": 4.63}, {"member": "Ag", "r²SCAN": 5.16, "PBEsol": 5.12, "RPBE": 4.63}, {"member": "In", "r²SCAN": 4.16, "PBEsol": 4.16, "RPBE": 4.09}, {"member": "Sn", "r²SCAN": 4.97, "PBEsol": 4.75, "RPBE": 4.74}, {"member": "Sb", "r²SCAN": 5.39, "PBEsol": 5.03, "RPBE": 4.84}, {"member": "La", "r²SCAN": 0.7, "PBEsol": 0.67, "RPBE": 0.56}, {"member": "Hf", "r²SCAN": -0.11, "PBEsol": -0.08, "RPBE": -0.08}, {"member": "Ta", "r²SCAN": 1.47, "PBEsol": 1.33, "RPBE": 1.31}, {"member": "W", "r²SCAN": 4.25, "PBEsol": 3.74, "RPBE": 3.74}, {"member": "Re", "r²SCAN": 5.7, "PBEsol": 5.19, "RPBE": 5.19}, {"member": "Ir", "r²SCAN": 5.33, "PBEsol": 5.27, "RPBE": 4.92}, {"member": "Pt", "r²SCAN": 4.93, "PBEsol": 4.86, "RPBE": 4.52}, {"member": "Au", "note": "With no vacancy beside it, the guest slid 1.0 Å off the site.", "r²SCAN": 5.28, "PBEsol": 5.23, "RPBE": 4.76}, {"member": "Bi", "r²SCAN": 5.62, "PBEsol": 5.23, "RPBE": 5.11}]}, {"quantity": "the guest's binding to the vacancy, positive where they attract, in eV", "methods_and_checks": ["Plane-wave PAW DFT, on paths that a learned potential proposed, in cells of 100 to 120 atoms that learned potentials quenched. The other methods are single points on them, and PBEsol's and RPBE's are scaled to their own volumes. This sort of host hasn't been checked. In metallic glasses, changes between guests in the main method's mean activation over the host's own atom missed those in measured activation energies of diffusion by 105% of their size. Sites differ, and one guest's barriers in one host scatter by a median 60% of their mean."], "members": [{"member": "Be", "note": "The guest's places with and without the vacancy are 1.0 Å apart, so the difference between two sites might count as binding."}, {"member": "B", "note": "Its record lists a doubt.", "r²SCAN": 0.03, "PBEsol": -0.08, "RPBE": 0.06}, {"member": "Na", "note": "Its record lists a doubt.", "r²SCAN": -1.67, "PBEsol": -1.49, "RPBE": -1.49}, {"member": "Mg", "note": "Its record lists a doubt.", "r²SCAN": -0.41, "PBEsol": -0.33, "RPBE": -0.28}, {"member": "Al", "r²SCAN": -0.15, "PBEsol": -0.12, "RPBE": -0.16}, {"member": "Si", "note": "Its record lists a doubt.", "r²SCAN": 0.6, "PBEsol": 0.65, "RPBE": 0.53}, {"member": "P", "note": "Its record lists a doubt.", "r²SCAN": -0.34, "PBEsol": -0.12, "RPBE": -0.26}, {"member": "K", "note": "The pair falls from its start with hardly any barrier, so that is no resting place."}, {"member": "Ti", "r²SCAN": 0.29, "PBEsol": 0.28, "RPBE": 0.25}, {"member": "V", "r²SCAN": 0.39, "PBEsol": 1.0, "RPBE": 0.66}, {"member": "Cr"}, {"member": "Mn"}, {"member": "Fe"}, {"member": "Co"}, {"member": "Ni"}, {"member": "Cu", "note": "Its record lists a doubt.", "r²SCAN": -1.45, "PBEsol": -1.22, "RPBE": -1.39}, {"member": "Zn", "note": "Its record lists a doubt.", "r²SCAN": -0.89, "PBEsol": -0.71, "RPBE": -0.83}, {"member": "Ga", "r²SCAN": -0.26, "PBEsol": -0.23, "RPBE": -0.28}, {"member": "Ge", "note": "Its record lists a doubt.", "r²SCAN": 0.38, "PBEsol": 0.32, "RPBE": 0.28}, {"member": "Y", "note": "Its record lists a doubt.", "r²SCAN": -0.28, "PBEsol": -0.22, "RPBE": -0.17}, {"member": "Nb", "note": "Its record lists a doubt.", "r²SCAN": 0.53, "PBEsol": 0.56, "RPBE": 0.48}, {"member": "Mo", "r²SCAN": 0.72, "PBEsol": 0.85, "RPBE": 0.73}, {"member": "Ru", "note": "Its record lists a doubt.", "r²SCAN": -0.32, "PBEsol": -0.04, "RPBE": -0.2}, {"member": "Rh", "note": "The guest's places with and without the vacancy are 1.7 Å apart, so the difference between two sites might count as binding."}, {"member": "Pd", "note": "Its record lists a doubt.", "r²SCAN": -0.48, "PBEsol": -0.23, "RPBE": -0.44}, {"member": "Ag", "note": "The guest's places with and without the vacancy are 1.2 Å apart, so the difference between two sites might count as binding."}, {"member": "In", "note": "Its record lists a doubt.", "r²SCAN": -0.57, "PBEsol": -0.5, "RPBE": -0.53}, {"member": "Sn", "r²SCAN": 0.05, "PBEsol": 0.01, "RPBE": -0.04}, {"member": "Sb", "note": "The guest's places with and without the vacancy are 1.5 Å apart, so the difference between two sites might count as binding."}, {"member": "La", "note": "Its record lists a doubt.", "r²SCAN": -0.16, "PBEsol": -0.11, "RPBE": -0.08}, {"member": "Hf", "r²SCAN": 0.02, "PBEsol": 0.02, "RPBE": 0.01}, {"member": "Ta", "note": "Its record lists a doubt.", "r²SCAN": 0.47, "PBEsol": 0.49, "RPBE": 0.43}, {"member": "W", "r²SCAN": 1.06, "PBEsol": 0.99, "RPBE": 0.94}, {"member": "Re", "r²SCAN": 0.49, "PBEsol": 0.62, "RPBE": 0.49}, {"member": "Ir", "note": "The guest's places with and without the vacancy are 1.2 Å apart, so the difference between two sites might count as binding."}, {"member": "Pt", "note": "The guest's places with and without the vacancy are 1.5 Å apart, so the difference between two sites might count as binding."}, {"member": "Au", "note": "The guest's places with and without the vacancy are 1.4 Å apart, so the difference between two sites might count as binding."}, {"member": "Bi", "note": "The guest's places with and without the vacancy are 1.4 Å apart, so the difference between two sites might count as binding."}]}, {"quantity": "the hop's barrier, in eV", "methods_and_checks": ["Plane-wave PAW DFT, on paths that a learned potential proposed, in cells of 100 to 120 atoms that learned potentials quenched. The other methods are single points on them, and PBEsol's and RPBE's are scaled to their own volumes. This sort of host hasn't been checked. In metallic glasses, changes between guests in the main method's mean activation over the host's own atom missed those in measured activation energies of diffusion by 105% of their size. Sites differ, and one guest's barriers in one host scatter by a median 60% of their mean."], "members": [{"member": "Be", "note": "Its record lists a doubt.", "r²SCAN": 0.18, "PBEsol": 0.19, "RPBE": 0.1}, {"member": "B", "note": "Its record lists a doubt.", "r²SCAN": 0.7, "PBEsol": 0.79, "RPBE": 0.67}, {"member": "Na", "note": "Its record lists a doubt.", "r²SCAN": 0.1, "PBEsol": 0.16, "RPBE": 0.07}, {"member": "Mg", "note": "Its record lists a doubt.", "r²SCAN": 0.99, "PBEsol": 0.88, "RPBE": 0.87}, {"member": "Al", "r²SCAN": 1.43, "PBEsol": 1.36, "RPBE": 1.52}, {"member": "Si", "note": "Its record lists a doubt.", "PBEsol": 1.8, "RPBE": 2.03}, {"member": "P", "note": "Its record lists a doubt.", "r²SCAN": 0.56, "PBEsol": 0.63, "RPBE": 0.46}, {"member": "K", "note": "The guest hardly rests at its start, as its path rises by under 0.05 eV, on the band or in the single points."}, {"member": "Ti", "r²SCAN": 2.38, "PBEsol": 2.4}, {"member": "V", "r²SCAN": 1.95, "PBEsol": 1.99, "RPBE": 1.84}, {"member": "Cr"}, {"member": "Mn"}, {"member": "Fe"}, {"member": "Co"}, {"member": "Ni"}, {"member": "Cu", "note": "Its record lists a doubt.", "r²SCAN": 0.19, "PBEsol": 0.26, "RPBE": 0.13}, {"member": "Zn", "note": "Its record lists a doubt.", "r²SCAN": 0.32, "PBEsol": 0.3, "RPBE": 0.19}, {"member": "Ga", "r²SCAN": 1.17, "PBEsol": 1.14, "RPBE": 1.23}, {"member": "Ge", "note": "Its record lists a doubt.", "PBEsol": 1.91, "RPBE": 1.85}, {"member": "Y", "note": "Its record lists a doubt.", "r²SCAN": 1.61, "PBEsol": 1.59, "RPBE": 1.46}, {"member": "Zr", "r²SCAN": 2.83, "PBEsol": 2.83, "RPBE": 2.58}, {"member": "Nb", "note": "Its record lists a doubt.", "r²SCAN": 2.9, "PBEsol": 3.06, "RPBE": 2.69}, {"member": "Mo", "r²SCAN": 2.18, "PBEsol": 2.48, "RPBE": 2.06}, {"member": "Ru", "note": "Its record lists a doubt.", "r²SCAN": 1.27, "PBEsol": 1.24, "RPBE": 1.14}, {"member": "Rh", "note": "Its record lists a doubt.", "PBEsol": 2.46, "RPBE": 2.13}, {"member": "Pd", "note": "Its record lists a doubt.", "r²SCAN": 0.42, "PBEsol": 0.42, "RPBE": 0.29}, {"member": "Ag", "note": "Its record lists a doubt.", "r²SCAN": 0.08, "PBEsol": 0.17, "RPBE": 0.06}, {"member": "In", "note": "Its record lists a doubt.", "r²SCAN": 1.06, "PBEsol": 0.96, "RPBE": 0.89}, {"member": "Sn", "PBEsol": 1.57, "RPBE": 1.38}, {"member": "Sb", "note": "Its record lists a doubt.", "r²SCAN": 1.74, "PBEsol": 1.54, "RPBE": 1.46}, {"member": "La", "note": "Its record lists a doubt.", "r²SCAN": 0.97, "PBEsol": 0.98, "RPBE": 0.95}, {"member": "Hf", "r²SCAN": 3.13, "PBEsol": 3.11, "RPBE": 2.86}, {"member": "Ta", "note": "Its record lists a doubt.", "r²SCAN": 3.31, "PBEsol": 3.41, "RPBE": 3.09}, {"member": "W", "r²SCAN": 2.65, "PBEsol": 2.86, "RPBE": 2.52}, {"member": "Re", "r²SCAN": 1.9, "PBEsol": 2.26, "RPBE": 1.78}, {"member": "Ir", "note": "Its record lists a doubt.", "r²SCAN": 2.58, "PBEsol": 2.46, "RPBE": 2.12}, {"member": "Pt", "note": "Its record lists a doubt.", "r²SCAN": 0.95, "PBEsol": 0.79, "RPBE": 0.81}, {"member": "Au", "note": "Its record lists a doubt.", "r²SCAN": 0.13, "PBEsol": 0.09, "RPBE": 0.03}, {"member": "Bi", "note": "Its record lists a doubt.", "r²SCAN": 1.37, "PBEsol": 1.18, "RPBE": 1.06}]}, {"quantity": "the energy of forming the vacancy beside the guest and making the hop, over that for the host's own atom, in eV", "methods_and_checks": ["Plane-wave PAW DFT, on paths that a learned potential proposed, in cells of 100 to 120 atoms that learned potentials quenched. The other methods are single points on them, and PBEsol's and RPBE's are scaled to their own volumes. This sort of host hasn't been checked. In metallic glasses, changes between guests in the main method's mean activation over the host's own atom missed those in measured activation energies of diffusion by 105% of their size. Sites differ, and one guest's barriers in one host scatter by a median 60% of their mean."], "members": [{"member": "Be", "note": "The guest's places with and without the vacancy are 1.0 Å apart, so the difference between two sites might count as binding."}, {"member": "B", "note": "Its record lists a doubt.", "r²SCAN": -2.16, "PBEsol": -1.96, "RPBE": -1.96}, {"member": "Na", "note": "Its record lists a doubt.", "r²SCAN": -1.06, "PBEsol": -1.19, "RPBE": -1.02}, {"member": "Mg", "note": "Its record lists a doubt.", "r²SCAN": -1.43, "PBEsol": -1.62, "RPBE": -1.42}, {"member": "Al", "PBEsol": -1.34, "RPBE": -0.9}, {"member": "Si", "note": "Its record lists a doubt.", "PBEsol": -1.68, "RPBE": -1.08}, {"member": "P", "note": "Its record lists a doubt.", "PBEsol": -2.08, "RPBE": -1.85}, {"member": "K", "note": "The guest hardly rests at its start, as its path rises by under 0.05 eV, on the band or in the single points."}, {"member": "Ti", "r²SCAN": -0.75, "PBEsol": -0.71, "RPBE": -0.74}, {"member": "V", "r²SCAN": -1.28, "PBEsol": -1.84, "RPBE": -1.39}, {"member": "Cr"}, {"member": "Mn"}, {"member": "Fe"}, {"member": "Co"}, {"member": "Ni"}, {"member": "Cu", "note": "Its record lists a doubt.", "RPBE": -1.05}, {"member": "Zn", "note": "Its record lists a doubt.", "r²SCAN": -1.62, "PBEsol": -1.82, "RPBE": -1.55}, {"member": "Ga", "r²SCAN": -1.4, "PBEsol": -1.46, "RPBE": -1.06}, {"member": "Ge", "note": "Its record lists a doubt.", "PBEsol": -1.24, "RPBE": -1.0}, {"member": "Y", "note": "Its record lists a doubt.", "r²SCAN": -0.93, "PBEsol": -1.02, "RPBE": -0.95}, {"member": "Nb", "note": "Its record lists a doubt.", "r²SCAN": -0.47, "PBEsol": -0.34, "RPBE": -0.37}, {"member": "Mo", "r²SCAN": -1.38}, {"member": "Ru", "note": "Its record lists a doubt.", "r²SCAN": -1.24, "PBEsol": -1.55, "RPBE": -1.24}, {"member": "Rh", "note": "The guest's places with and without the vacancy are 1.7 Å apart, so the difference between two sites might count as binding."}, {"member": "Pd", "note": "Its record lists a doubt.", "PBEsol": -2.17, "RPBE": -1.85}, {"member": "Ag", "note": "The guest's places with and without the vacancy are 1.2 Å apart, so the difference between two sites might count as binding."}, {"member": "In", "note": "Its record lists a doubt.", "PBEsol": -1.37, "RPBE": -1.16}, {"member": "Sn", "PBEsol": -1.27, "RPBE": -1.16}, {"member": "Sb", "note": "The guest's places with and without the vacancy are 1.5 Å apart, so the difference between two sites might count as binding."}, {"member": "La", "note": "Its record lists a doubt.", "r²SCAN": -1.7, "PBEsol": -1.74, "RPBE": -1.55}, {"member": "Hf", "r²SCAN": 0.28, "PBEsol": 0.27, "RPBE": 0.28}, {"member": "Ta", "note": "Its record lists a doubt.", "r²SCAN": 0.0, "PBEsol": 0.09, "RPBE": 0.09}, {"member": "W", "r²SCAN": -1.24, "PBEsol": -0.95, "RPBE": -1.0}, {"member": "Re", "r²SCAN": -1.43, "PBEsol": -1.19, "RPBE": -1.28}, {"member": "Ir", "note": "The guest's places with and without the vacancy are 1.2 Å apart, so the difference between two sites might count as binding."}, {"member": "Pt", "note": "The guest's places with and without the vacancy are 1.5 Å apart, so the difference between two sites might count as binding."}, {"member": "Au", "note": "The guest's places with and without the vacancy are 1.4 Å apart, so the difference between two sites might count as binding."}, {"member": "Bi", "note": "The guest's places with and without the vacancy are 1.4 Å apart, so the difference between two sites might count as binding."}]}]}